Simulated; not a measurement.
{"formula": "K2YNb5O15", "space_group": "Cmmm", "property": "elastic stiffness", "method": {"name": "r²SCAN, from the stresses under strains of about 1% with the atoms relaxed, at 0 K", "program": "dft", "known_error": "In our tests of r²SCAN on semiconductors and insulators without moments, the bulk modulus was typically 6% from the measured one (167 crystals), and the shear modulus 4%, mostly too high (57)."}, "notes": ["The constants are the independent ones, in Voigt's notation, with x along a and y in the plane of a and b.", "The first three moduli are a polycrystal's, as Hill's means of Reuss's and Voigt's bounds, and they give the sound speeds and the Debye temperature. The hydrostatic bulk modulus is a single crystal's, in the limit of zero pressure. The minimum conductivity is Cahill's estimate of what vibrations alone would carry in the same solid fully disordered, at high temperature, and isn't the crystal's.", "An elastically stable crystal can still have unstable vibrations.", "The remaining notes are on the crystal's structure and ground state.", "The gap in r²SCAN is typically 20 to 30% too narrow, by our tests."], "values": {"bulk_modulus_GPa": 177, "shear_modulus_GPa": 89.5, "young_modulus_GPa": 230, "poisson_ratio": 0.28, "elastically_stable": true, "elastic_constants_GPa": {"C11": 336, "C12": 106, "C13": 70.9, "C22": 318, "C23": 91.1, "C33": 404, "C44": 55.0, "C55": 74.2, "C66": 82.2}, "density_g_per_cm3": 4.69, "hydrostatic_bulk_modulus_GPa": 177, "bulk_modulus_bounds_GPa": [177, 177], "shear_modulus_bounds_GPa": [84.0, 94.9], "universal_anisotropy_index": 0.65, "bulk_over_shear_modulus": 1.98, "young_moduli_along_x_y_z_GPa": [296, 272, 372], "linear_compressibilities_along_x_y_z_per_TPa": [1.99, 2.0, 1.68], "longitudinal_sound_speed_km_per_s": 7.94, "transverse_sound_speed_km_per_s": 4.37, "mean_sound_speed_km_per_s": 4.87, "debye_temperature_K": 610, "minimum_lattice_thermal_conductivity_W_per_m_K": 1.6}, "structure": {"cell": {"a": 10.312, "b": 15.271, "c": 3.918}, "sites": [["K", "4i", 0, 0.2995, 0], ["Y", "2a", 0, 0, 0], ["Nb", "2c", 0.5, 0, 0.5], ["Nb", "8q", 0.1891, 0.1296, 0.5], ["O", "2b", 0.5, 0, 0], ["O", "4f", 0.25, 0.25, 0.5], ["O", "4h", 0.128, 0, 0.5], ["O", "4j", 0, 0.1617, 0.5], ["O", "8p", 0.1639, 0.1162, 0], ["O", "8q", 0.1346, 0.4073, 0.5]], "relaxed_in": "r²SCAN", "starting_structure": "a calculated one from the Materials Project"}, "ground_state": {"method": "r²SCAN", "program": "dft", "energy_above_hull_meV_per_atom": 17, "magnetic_order": "none"}, "run_times": {"this_property": ["r²SCAN relaxation in a fixed cell for the elastic constants, 7 runs (23 atoms, 72 k-points): from 9 s (2 steps) to 26 s (7 steps) on 16 vCPUs (AMD EPYC), summing to 2.3 min."]}}